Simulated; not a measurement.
{"step": "NCCN* → CCN* + N*", "face": "Rh(111)", "about": "Part of a survey of atoms and small clusters of C, B, Si and P, some with N or O, which a precursor or co-reactant might leave in the thermal atomic layer deposition of Rh on itself. The slab was cut from the crystal at rev-vdW-DF2's lattice (a = 3.811 Å), and is 6.6 Å thick, with its lowest 50% of atoms held. In rev-vdW-DF2's tests of this slab with Cl, CO and an adatom, a finer k-mesh than the energies' moved an energy of adsorption by up to 0.01 eV (0.6%), a wider cell (where the site was the same) by 0.04 eV (2.1%), and more held layers by 0.06 eV (3.0%), where the percentages are of those energies' mean size. The clean slab has no moment in rev-vdW-DF2, but r²SCAN+rVV10 has a magnetic state that is 3 meV an atom lower, which isn't used.", "method": "Plane-wave PAW DFT in our DFT code. rev-vdW-DF2 made the structures and vibrations, from starts that learned potentials proposed, and r²SCAN+rVV10, optB88-vdW and RPBE are single points on those structures. optB88-vdW is close kin to rev-vdW-DF2, so their agreement shows little, and RPBE has no dispersion, so it binds large fragments too weakly. A star marks what is adsorbed. Each fragment is alone in its cell on a clean face, where a film that grows is crowded and rough. Energies are electronic, with no zero-point energy unless they say so. The slab is Rh64, with its lowest 32 atoms held, in a cell of 1.01 nm² by 22.5 Å, with a dipole correction. Its k-mesh is 2×2 shifted for structures and 3×3 shifted for energies, which are extrapolated from a Gaussian smearing of 0.2 eV. Each energy had a search for lower electronic states. rev-vdW-DF2's also tested for a magnet, and the other methods have spin only where it found one. Wavenumbers are with the slab held still, so by the reduced mass the stretch of a bond to one of its atoms is too low, by up to about half where that atom is much the lighter. Reactants and products are each at their lowest found, and apart, from runs that aren't among those timed here. Atoms count as bonded within 1.22 times the sum of their covalent radii plus 0.1 Å, and hollows of different stacking aren't told apart.", "search": "The learned potential PET-MAD began 18 scans and 40 guesses with the bonds half made, and refined the lowest, which it also tried at 24 other places. Another learned potential climbed from 32 copies of the lowest tops. DFT tried 3 of the lowest paths, and a lower one may exist. Moves between sites and conformers are taken to be faster than the step. One calculator jumped between all these structures, which is the likely cause of any warning on its trajectory's energy.", "known_errors": ["Against 15 barriers of small molecules on Ru, Rh, Ir and NiAl, derived from measurements (three are those of functionals that match molecular beams, one of them RPBE), the mean absolute error was 0.41 eV (46% of the mean size) in rev-vdW-DF2, 0.50 (55%) in r²SCAN+rVV10, 0.35 (39%) in optB88-vdW and 0.16 (18%) in RPBE. On average rev-vdW-DF2 put the 7 from the gas 0.56 eV (77%) too low, the 5 splittings on the surface 0.29 eV (31%) too low and the 3 recombinations 0.28 eV (22%) too high. In rev-vdW-DF2, 29 differences between them of over 0.2 eV (0.87 on average) were 58% off, and 86% had the right sign. So rev-vdW-DF2 missed our pass mark (0.2 eV and 25%, with differences under 50% off and 85% right in sign). RPBE met it. Trends between faces are barely tested. No measured case had a halogen, a precursor or a large ligand, or was on Mo or a silicide.", "No measured case had B, Si, P, a bare cluster or a C–C scission, and the error in an energy of formation grows with each atom.", "A random 162 steps were searched again on PET-MAD alone, about three times as hard and from another seed. In rev-vdW-DF2 its top was over 0.1 eV lower (about 14% of a typical barrier) in 24, and that much higher in 11. Only 10 of the lower ones were converged saddles that lead to the products, and those were at most 0.5 eV lower.", "As a test of the program alone, VASP made r²SCAN+rVV10 single points on the same structures for 1099 steps of smaller fragments without spin. Its barriers differed from our DFT code's by a mean 0.004 eV (0.6% of their mean size), and by at most 0.03."], "outcome": "The top is a saddle that was converged on DFT's forces, with a negative curvature along its mode. DFT relaxations from its two sides gave the structures before and after it. Those could stop at 0.05 eV/Å, so either may be a shelf and no true minimum.", "top_above_the_reactants_eV": {"rev-vdW-DF2": 0.72, "r²SCAN+rVV10": 0.76, "optB88-vdW": 0.79, "RPBE": 0.78, "range": "0.07 eV, 9% of their mean size (0.07 eV without RPBE)"}, "reaction_energy_eV": {"rev-vdW-DF2": -1.03, "r²SCAN+rVV10": -1.13, "optB88-vdW": -0.96, "RPBE": -0.95, "range": "0.18 eV, 18% of their mean size (0.17 eV without RPBE)", "signs": "agree"}, "rates": {"about": "By transition-state theory, at kT/h over the highest in free energy of the top and the two sides, with no tunnelling, diffusion or count of equivalent paths. Where two fragments meet, a constant is per site, and is to be multiplied by both coverages. The adsorbate's atoms vibrate harmonically on a rigid slab, with imaginary modes and those under 50 cm⁻¹ raised to that, which understates the entropy of what is loosely bound.", "°C": [200, 300, 400], "forward": {"rev-vdW-DF2_zero_point_change_to_the_top_eV": -0.06, "rev-vdW-DF2_prefactor_over_the_top_at_300_°C_per_s": "4.6e+12", "log10_rate_constant_per_s": {"rev-vdW-DF2": [5.5, 6.8, 7.7], "r²SCAN+rVV10": [5.1, 6.5, 7.4], "optB88-vdW": [4.7, 6.2, 7.2], "RPBE": [4.9, 6.3, 7.3], "range": [0.8, 0.6, 0.5], "range_without_RPBE": [0.8, 0.6, 0.5]}}, "backward": {"rev-vdW-DF2_zero_point_change_to_the_top_eV": -0.05, "rev-vdW-DF2_prefactor_over_the_top_at_300_°C_per_s": "9.9e+12", "log10_rate_constant_per_s": {"rev-vdW-DF2": [-5.2, -2.0, 0.3], "r²SCAN+rVV10": [-6.7, -3.2, -0.8], "optB88-vdW": [-5.3, -2.1, 0.2], "RPBE": [-5.0, -1.8, 0.4], "range": [1.7, 1.4, 1.2], "range_without_RPBE": [1.5, 1.2, 1.1]}}}, "in_rev-vdW-DF2": {"apart": {"NCCN*": "N to 2 Rh; C to 2 Rh", "CCN*": "C to 3 Rh", "N*": "N to 3 Rh"}, "along_the_path": {"before": {"eV_against_the_top_on_the_structures_mesh": -0.5, "parting_N1–C2_Å": 1.35, "bonded": "N to 3 Rh; C to 3 Rh"}, "top": {"eV_against_the_top_on_the_structures_mesh": 0.0, "parting_N1–C2_Å": 1.77, "bonded": "N to 3 Rh; C to 3 Rh"}, "after": {"eV_against_the_top_on_the_structures_mesh": -0.34, "parting_N1–C2_Å": 2.3, "bonded": "N to 3 Rh; C to 3 Rh"}}, "at_the_top": {"bonds_to_the_slab_Å": {"N1–Rh(s)": [1.92, 2.0, 2.02], "C2–Rh(s)": [2.01, 2.07, 2.08]}, "own_bonds_Å": {"N1–C2": 1.77, "C2–C3": 1.41, "C3–N4": 1.17}, "bader_charge_e": -0.9, "bader_charges_e": {"N1": -0.65, "C2": -0.1, "C3": 0.88, "N4": -1.03}, "work_function_eV": {"clean": 5.43, "with_it": 6.27}, "d_band_centre_of_the_bonded_atoms_when_clean_eV": -1.77, "largest_move_of_a_slab_atom_Å": 0.18, "wavenumbers_cm-1": "420i 63 85 272 278 354 366 427 516 553 1090 2171", "structure_Å": "N1 0.00 0.00 1.27; C2 -1.52 -0.91 1.40; C3 -1.77 -1.06 2.77; N4 -2.04 -1.22 3.90; Rh(s) -0.06 -1.68 0.16; Rh(s) -1.49 0.76 0.16; Rh(s) 1.31 0.74 0.09; Rh(s) -2.83 -1.64 0.07"}}, "run_times": ["a search for a fragment's poses with the learned potential PET-MAD (68 atoms): 503 s on 16 vCPUs (Intel Xeon).", "a search for a step's saddles with the learned potential PET-MAD (68 atoms): 360 s on 16 vCPUs (Intel Xeon).", "rev-vdW-DF2 search for a saddle and its ends in our DFT code, with the learned potential PET-MAD choosing the steps, 2 runs (68 atoms): 219 to 341 s each on 16 vCPUs (AMD EPYC).", "rev-vdW-DF2 relaxation of a slab in our DFT code (64 atoms): 27 s on 16 vCPUs (AMD EPYC).", "rev-vdW-DF2 single point on a slab in our DFT code, with a search for lower electronic states, 3 runs (64 to 68 atoms): 21 to 308 s each on 16 vCPUs (AMD EPYC).", "r²SCAN+rVV10 single point on a slab in our DFT code, with a search for lower electronic states, 2 runs (64 to 68 atoms): 103 to 709 s each on 16 vCPUs (AMD EPYC, Intel Xeon).", "optB88-vdW single point on a slab in our DFT code, with a search for lower electronic states, 2 runs (64 to 68 atoms): 43 to 107 s each on 16 vCPUs (AMD EPYC, Intel Xeon).", "RPBE single point on a slab in our DFT code, with a search for lower electronic states, 2 runs (64 to 68 atoms): 26 to 58 s each on 16 vCPUs (AMD EPYC, Intel Xeon).", "searches for saddles and their ends with a learned potential, and not DFT (68 atoms): 12 s on one shared H100.", "rev-vdW-DF2 force constants of an adsorbate by finite differences in our DFT code (68 atoms): 348 s on 16 vCPUs (AMD EPYC)."]}